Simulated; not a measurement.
{"formula": "Ni5Te", "space_group": "C2/m", "property": "plasma frequency and Fermi velocity", "method": {"name": "r²SCAN", "program": "The DFT code and BoltzTraP2 26.3.1", "known_error": "In our tests on 28 metals, its plasma frequencies missed the measured ones by 13% in the median and were mostly too high, most of all in the magnets Fe and FeSn, at 1.7 and 2.6 times the measured."}, "notes": ["BoltzTraP2 interpolated the bands from 2018 irreducible k-points. The sums over the Fermi surface are at 300 K, without spin–orbit coupling. The plasma frequency is Drude's, unscreened. All electrons are taken to have one mean free path λ, which isn't calculated. Correlations that make electrons heavier are left out.", "These are the figures of the magnetic order that is given, and can change much with that order."], "caution": "The crystal's structure or ground state is in some doubt; see the notes after the results.", "values": {"plasma_frequency_eV": 2.99, "rms_fermi_velocity_1e5_m_per_s": 2.11, "resistivity_times_mean_free_path_1e-16_ohm_m2": 12.8, "lowest_plasma_frequency_eV": 2.48, "highest_plasma_frequency_eV": 3.32, "resistivity_times_mean_free_path_along_best_axis_1e-16_ohm_m2": 10.6, "resistivity_times_mean_free_path_along_worst_axis_1e-16_ohm_m2": 18.3}, "structure": {"cell": {"a": 8.004, "b": 3.659, "c": 5.151, "beta": 108.48}, "sites": [["Ni", "2a", 0, 0, 0], ["Ni", "4i", 0.3287, 0, 0.1538], ["Ni", "4i", 0.3338, 0, 0.6802], ["Te", "2c", 0, 0, 0.5]], "relaxed_in": "r²SCAN", "starting_structure": "a calculated one from the Alexandria database"}, "ground_state": {"method": "r²SCAN", "program": "dft", "energy_above_hull_meV_per_atom": 156, "magnetic_order": "antiferromagnetic", "kind_of_order_is_decided_in_this_method": false}, "notes_on_the_results": {"notes": ["The plasma frequency is 3.32 eV at 5° from a, 3.10 along b and 2.48 at 5° from the normal to the ab plane, with a root mean square of 2.99. On their own k-mesh, these sums have 0.92 states per eV and atom at the Fermi level.", "The resistivity times λ is 10.6 × 10⁻¹⁶ Ω m² at 3° from a, 11.6 along b and 18.3 at 3° from the normal to the ab plane, with a harmonic mean of 12.8.", "The remaining notes are on the crystal's structure and ground state.", "The magnetic order is undecided, since the lowest states are too close to rank with confidence. DFT often gives a metal weak moments that the real one lacks, so this one's may not be real."]}, "run_times": {"this_property": ["r²SCAN single point with band energies, 11 runs (12 atoms, 784 k-points, spin-polarised): from 76 s (bands at 336 k-points) to 2.6 min (bands at 391 k-points) on 16 vCPUs (Intel Xeon), summing to 19 min.", "BoltzTraP2, band interpolation and Boltzmann transport, 3 runs (12 atoms): from 7 s (22 bands, 244 irreducible k-points) to 23 s (24 bands, 2,018 irreducible k-points) on 4 vCPUs (AMD EPYC), summing to 42 s.", "Together these used 5.1 vCPU-hours."]}}